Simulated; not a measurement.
{"formula": "ZnCo4S8", "space_group": "F-43m", "property": "plasma frequency and Fermi velocity", "method": {"name": "r²SCAN", "program": "The DFT code and BoltzTraP2 26.3.1", "known_error": "In our tests on 28 metals, its plasma frequencies missed the measured ones by 13% in the median and were mostly too high, most of all in the magnets Fe and FeSn, at 1.7 and 2.6 times the measured."}, "notes": ["BoltzTraP2 interpolated the bands from 104 irreducible k-points. The sums over the Fermi surface are at 300 K, without spin–orbit coupling. The plasma frequency is Drude's, unscreened. All electrons are taken to have one mean free path λ, which isn't calculated. Correlations that make electrons heavier are left out."], "structure": {"cell": {"a": 9.476}, "sites": [["Zn", "4a", 0, 0, 0], ["Co", "16e", 0.3776, 0.3776, 0.3776], ["S", "16e", 0.1389, 0.1389, 0.1389], ["S", "16e", 0.6122, 0.6122, 0.6122]], "relaxed_in": "r²SCAN", "starting_structure": "a calculated one from the Alexandria database"}, "values": {"plasma_frequency_eV": 1.99, "rms_fermi_velocity_1e5_m_per_s": 1.63, "resistivity_times_mean_free_path_1e-16_ohm_m2": 21.7}, "ground_state": {"method": "r²SCAN", "program": "dft", "energy_above_hull_meV_per_atom": 81, "magnetic_order": "none"}, "notes_on_the_results": {"notes": ["On their own k-mesh, these sums have 0.93 states per eV and atom at the Fermi level."]}, "run_times": {"this_property": ["r²SCAN single point with band energies, 2 runs (13 atoms, 6×6×6 k-mesh): 21 s (bands at 20 k-points) and 28 s (bands at 45 k-points) on 4 vCPUs (Intel Xeon).", "r²SCAN single point with band energies, 3 runs (13 atoms, 6×6×6 k-mesh): from 18 s (bands at 104 k-points) to 66 s (bands at 320 k-points) on 16 vCPUs (Intel Xeon), summing to 2.0 min.", "BoltzTraP2, band interpolation and Boltzmann transport, 3 runs (13 atoms, 6 bands): from 3 s (20 irreducible k-points) to 3 s (104 irreducible k-points) on 4 vCPUs, summing to 9 s.", "Together these used 37 vCPU-minutes."]}}